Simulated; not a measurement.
{"formula": "IrPdSi", "space_group": "Pnma", "property": "electric field gradients and quadrupole couplings", "method": {"name": "r²SCAN", "program": "our DFT code", "known_error": "These runs use's own PAW data, which differ from the ground state's."}, "notes": ["The gradients are for atoms at rest. Vzz is the tensor's principal value of largest size. A coupling is the size of eQVzz/h, for the isotope's tabulated quadrupole moment Q (Stone, IAEA, INDC(NDS)-0833, 2021).", "Spin–orbit coupling is left out, which can move the gradients at and beside Ir. In our tests it moved some heavy elements' by next to nothing, and Bi's in Bi₂Se₃ by over half."], "caution": "Some of these results are doubtful; see the notes after them.", "structure": {"cell": {"a": 6.117, "b": 3.894, "c": 7.124}, "sites": [["Ir", "4c", 0.1494, 0.25, 0.0684], ["Pd", "4c", 0.0373, 0.25, 0.6669], ["Si", "4c", 0.2646, 0.25, 0.381]], "relaxed_in": "r²SCAN", "starting_structure": "a guess, made by putting other elements into another crystal's structure, and relaxing or resizing it with learned potentials"}, "values": {"sites": {"Ir": {"Vzz_1e21_V_per_m2": 2.71, "asymmetry": 0.3, "Vzz_axis": "at 46° to its shortest bond (to Si)", "isotope": "191Ir", "quadrupole_coupling_size_MHz": 53.4, "highest_NQR_line_MHz": 27.1}, "Pd": {"Vzz_1e21_V_per_m2": 2.11, "asymmetry": 0.67, "isotope": "105Pd", "quadrupole_coupling_size_MHz": 33.7, "highest_NQR_line_MHz": 9.4}, "Si": {"Vzz_1e21_V_per_m2": -2.97, "asymmetry": 0.4}}}, "ground_state": {"method": "r²SCAN", "program": "our DFT code", "energy_above_hull_meV_per_atom": 21, "magnetic_order": "none"}, "notes_on_the_results": {"notes": ["By Löwdin's projections in our DFT code, Ir's d orbitals hold 8.17 electrons, and dxy + dx²−y² − (dxz + dyz)/2 − dz² is −0.04, with z along the axis of Vzz. These counts move charge from anions to cations, so they compare only between sites with like neighbours, and to about 0.03 electron. A positive imbalance makes Vzz more positive, but uneven p orbitals, which aren't counted, often outweigh it.", "The gradient at Pd is what is left of large parts that cancel. In our repeats of gradients over 0.3 × 10²¹ V/m² that passed our other checks, our DFT code's and VASP's sizes differed by over a quarter at 3 of 36 sites of Pd.", "The gradient at Ir is less sure than the known error says.", "At Pd and Si, a coarser mesh of k-points may change the gradient by up to a quarter, or by 0.04 × 10²¹ V/m² where it is small."]}, "run_times": {"this_property": ["Our DFT code, r²SCAN single point with electric field gradients (12 atoms, 1,120 k-points): 68 s on 4 vCPUs (Intel Xeon).", "Our DFT code, r²SCAN single point with electric field gradients on a coarser k-mesh as a check (12 atoms, 540 k-points): 37 s on 4 vCPUs (Intel Xeon).", "Our DFT code, r²SCAN single point (12 atoms, 540 k-points): 14 s on 16 vCPUs (AMD EPYC).", "Together these used 11 vCPU-minutes."]}}